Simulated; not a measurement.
{"film": "amorphous In–Ga–Zn oxide (In:Ga:Zn = 5:1:6)", "defect": "one added H", "method": "Plane-wave PAW DFT in VASP 6.6.1, with the potentials In_d, Ga_d_GW, Zn, O and H, at 450 eV, in a periodic amorphous cell of about 72 metal atoms, made self-consistent at the one k-point (¼, ¼, ¼). Each run begins with a rough one in PBEsol, which in a charged cell gives a BRMIX warning, as it starts from neutral atoms. Every run is a single point at a structure that r²SCAN relaxed in our DFT code, in a cell that a learned potential had quenched. A defect's structure is a minimum from a search about one site. It needn't be the lowest there, nor its charge the stable one. The cell has one defect for about 100 O, and a uniform background cancels any charge. Its O are matched to the perfect film's by the least movement, which also names any vacant site, and a distance from the defect is from the nearest of that site and its H. r²SCAN and LAK are meta-GGAs, and HSE06 is a screened hybrid. A quadrupole coupling, as NMR sees it, is C_Q = eQV_zz/h, where V_zz is the largest principal value in size of the electric field gradient at the nucleus, with the atoms at rest and no spin. η is that tensor's asymmetry, from 0 to 1, and near 1 the sign of C_Q means little. Q is 2.85783 for ²H, −25.58 for ¹⁷O, 772 for ¹¹⁵In, 107 for ⁷¹Ga and 122 for ⁶⁷Zn, in mb (Pyykkö, Mol. Phys. 116, 1328, 2018), the last good to 8%. The cores are frozen, so their polarisation is left out. The atoms described are any H, any hydroxyl's O, the nearest metal to any H on metal and, where electrons are trapped, the nearby metal or pair of metals whose spheres gain most s electrons in r²SCAN. Beside an H, those must also match the metals that hold the electrons in our DFT code. If that leaves no O or no metal, the most changed one is added, which is that within 4 Å whose 1s level the defect moves most, up or down. In, Ga and Zn count as bonded to O within 2.65, 2.35 and 2.5 Å, and to H within 2.45, 2.2 and 2.25, and H to O within 1.3.", "film's_making": "The film is modelled by 7 cubic, periodic and stoichiometric cells of 162 atoms, with no surface and no hydrogen of their own. A learned potential cooled each from a melt, at 10 K/ps from 1,900 to 700 K, at no pressure. 1 more of this film's cells was dropped for beginning to crystallise. r²SCAN relaxed the cells to zero pressure, though a cube keeps a shear stress of about 1 GPa, and aged them: it put a vacancy (neutral, and +2) or a proton at each O, or a hydride beside each metal atom, relaxed, undid that and relaxed again, and kept any form that was over 0.04 eV lower with no O–O or metal–metal bond. A wider search can still find lower ones. A sputtered or ALD film isn't made so, and its structure may differ.", "known_errors": "Against PySCF's r²SCAN with all electrons in 11 small molecules, the gradients at In, Ga and Zn were on average 10 to 12% too small with the usual potentials, and 2 to 4% with semicore ones, which free the next s and p shells. With either they were about 4% too small at O, and 3% too large at H. In four cells of amorphous InGaZnO₄, semicore potentials raised In's by 10%, Ga's by 9% and Zn's by 4%. No value here is corrected for that. In five defects' cells with the usual potentials, a cutoff of 600 eV or four k-points moved an element's in r²SCAN by under 1% on average. No larger cell was tried, and no second code has repeated a film.", "lab_check": "Against seven measured couplings of Zn, Ga and O in crystalline oxides and hydroxides, r²SCAN's median miss was 20%, which misses our bar of 15%, LAK's 20% and HSE06's 18%. r²SCAN's were 20 to 26% too small at three Ga, 43% at the one Zn, and up to 17% too large at three O. With semicore potentials, which we tried afterwards, its median miss was 18%. We found none at In or H, or in a film.", "series": "Quadrupole couplings: added H atoms in amorphous In–Ga–Zn oxide (In:Ga:Zn = 5:1:6)", "cell": {"name": "cell 4, site 81", "atoms_with_no_defect": "In30 Ga6 Zn36 O90", "side_Å": 12.75, "film's_density_g/cm³": 6.14}, "charge": "+1", "hydrogen_is": "a hydroxyl", "atoms_within_4_Å_of_the_defect_or_described_below,_by_their_numbers_in_this_cell,_xyz_in_Å": "H 162: 0.00 0.00 0.00; O 81: 0.43 -0.16 0.88; O 147: -0.63 1.03 -1.06; Zn 62: -1.20 -0.38 2.02; Zn 43: -0.78 2.20 0.54; In 20: 1.06 0.53 -2.19; Zn 64: 2.13 1.41 1.07; In 1: 1.62 -1.79 1.67; O 105: 2.38 1.63 -0.92; In 12: -2.27 0.30 -2.08; O 110: 1.60 -1.62 -2.11; O 104: -2.00 1.49 1.90; O 97: -2.76 -1.25 1.22; O 74: 0.91 2.98 1.23; O 101: -0.59 -0.60 -3.25; O 93: -0.12 -2.94 1.85; O 121: 2.29 -0.06 2.67; In 14: -0.26 -2.66 -2.59; Zn 41: -3.55 0.59 0.99; O 148: 3.11 -2.05 0.22; O 146: -0.49 -0.81 3.75; O 127: -3.56 1.38 -0.80; O 158: -3.00 -1.63 -1.89; In 26: -2.73 -2.85 -0.16", "nuclei": [{"nucleus": "²H of atom 162", "is": "a hydroxyl's H", "neighbours_(and_how_many_O_each_metal_has)": "nearest O at 0.990 and 1.61 Å; its O has Zn at 2.01 Å (4 O), In at 2.17 Å (5 O), Zn at 2.32 Å (5 O)", "C_Q_MHz": {"r²SCAN": 0.213, "LAK": 0.211, "HSE06": 0.214}, "η": {"r²SCAN": 0.07, "LAK": 0.07, "HSE06": 0.07}}, {"nucleus": "¹⁷O of atom 81", "is": "a hydroxyl's O", "neighbours_(and_how_many_O_each_metal_has)": "Zn at 2.01 Å (4 O), In at 2.17 Å (5 O), Zn at 2.32 Å (5 O); H at 0.990 Å", "from_the_defect_Å": 0.99, "in_the_perfect_film": "Zn at 2.02 Å (4 O), In at 2.14 Å (5 O), Zn at 2.24 Å (5 O), In at 2.36 Å (6 O)", "moved_from_there_Å": 0.41, "in_the_perfect_film_in_r²SCAN": {"C_Q_MHz": -2.47, "η": 0.99}, "C_Q_MHz": {"r²SCAN": -4.14, "LAK": -4.38, "HSE06": -4.24}, "η": {"r²SCAN": 0.49, "LAK": 0.43, "HSE06": 0.49}}, {"nucleus": "¹¹⁵In of atom 14", "is": "the most changed metal within 4 Å", "neighbours": "O at 2.05, 2.13, 2.14, 2.18 and 2.19 Å; nearest metal Ga at 3.05 Å", "from_the_defect_Å": 3.72, "in_the_perfect_film": "O at 2.03, 2.10, 2.14, 2.15 and 2.18 Å; nearest metal Ga at 3.08 Å", "moved_from_there_Å": 0.12, "in_the_perfect_film_in_r²SCAN": {"C_Q_MHz": 114, "η": 0.79}, "C_Q_MHz": {"r²SCAN": -125, "LAK": -124, "HSE06": -134}, "η": {"r²SCAN": 0.44, "LAK": 0.43, "HSE06": 0.42}}], "other_atoms_within_4_Å": {"columns": "the atom (and its neighbours), its distance from the defect in Å, C_Q in MHz in the perfect film in r²SCAN, the same here in r²SCAN, LAK and HSE06, and η here in r²SCAN", "rows": ["O 147 (In2Zn, was In2Zn2) 1.61 1.17 3.32 2.97 3.59 0.33", "Zn 62 (4 O) 2.38 12.6 -15.2 -15.5 -15.9 0.68", "Zn 43 (4 O) 2.39 18.4 13.8 14.0 14.2 0.54", "In 20 (6 O) 2.49 174 281 277 296 0.74", "Zn 64 (5 O) 2.77 17.6 22.1 22.7 22.5 0.35", "In 1 (5 O) 2.93 200 233 229 250 0.80", "O 105 (InGaZn) 3.03 -4.79 4.93 4.70 5.11 0.78", "In 12 (5 O) 3.09 229 139 137 147 0.96", "O 110 (In4) 3.10 3.66 3.92 3.71 4.11 0.52", "O 104 (Zn4) 3.14 -2.85 2.28 2.15 2.36 0.92", "O 97 (InZn3) 3.27 -2.45 -2.73 -2.51 -2.91 0.76", "O 74 (InZn3) 3.35 3.53 3.46 3.25 3.61 0.54", "O 101 (In3Ga) 3.36 -2.19 2.20 2.16 2.23 0.81", "O 93 (In3) 3.48 3.46 3.18 3.00 3.32 0.32", "O 121 (InZn3) 3.51 -2.47 -2.93 -2.82 -3.08 0.46", "Zn 41 (4 O) 3.73 -13.7 -12.7 -12.8 -13.3 0.84", "O 148 (In2Zn2) 3.73 3.20 3.07 2.88 3.20 0.59", "O 146 (InZn3) 3.87 -1.14 1.52 1.49 1.55 0.86", "O 127 (InGaZn) 3.90 4.19 4.21 3.86 4.44 0.44", "O 158 (In2Zn) 3.90 4.95 4.34 3.98 4.59 0.19", "In 26 (5 O) 3.95 193 194 191 205 0.86"]}, "run_times": ["r²SCAN ground state, with core levels and field gradients, in VASP, 2 runs (162 to 163 atoms): 558 to 742 s each on 16 vCPUs (AMD EPYC).", "LAK ground state, with core levels and field gradients, in VASP (163 atoms): 909 s on 16 vCPUs (AMD EPYC).", "HSE06 ground state, with core levels and field gradients, in VASP (163 atoms): 3,109 s on 16 vCPUs (AMD EPYC)."]}